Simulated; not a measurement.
{"formula": "YTiGe", "space_group": "I4/mmm", "property": "Bader charges", "method": {"name": "r²SCAN, with Bader's analysis of the density", "program": "our DFT code", "known_error": "In our tests on over 100 crystals, our DFT code's and VASP's mean charges of an element differed by 0.01 e in the median, and by about 0.3 e at most, in perchlorates, where our DFT code's match a calculation with all the electrons."}, "notes": ["A Bader charge is not an oxidation state: in a salt it's usually smaller, and in an alloy it also counts how the atoms share the space.", "Our own script averages the atoms' charges, and gives any maximum of the density on a bond between two like atoms of a non-metal or metalloid to those atoms.", "Electrons between the atoms, as in an electride, count as an atom's unless the density has a maximum there.", "The remaining notes are on the crystal's structure and ground state.", "r²SCAN can give a metal moments that are too large, or that the real one lacks, and can choose the wrong order."], "values": {"mean_charges_e": {"Y": 1.52, "Ti": 0.72, "Ge": -2.24}, "mean_basin_volumes_Å3": {"Y": 17.4, "Ti": 15.0, "Ge": 31.1}}, "structure": {"cell": {"a": 4.057, "c": 15.437}, "sites": [["Y", "4e", 0, 0, 0.1745], ["Ti", "4c", 0, 0.5, 0], ["Ge", "4e", 0, 0, 0.378]], "relaxed_in": "r²SCAN", "starting_structure": "a calculated one from the Materials Project"}, "ground_state": {"method": "r²SCAN", "program": "our DFT code", "energy_above_hull_meV_per_atom": 0, "magnetic_order": "ferromagnetic"}, "run_times": {"this_property": ["Our DFT code, r²SCAN single point with Bader charges (6 atoms, 800 k-points, spin-polarised): 45 s on 4 vCPUs (AMD EPYC)."]}}